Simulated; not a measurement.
{"formula": "Rh2TiSn", "space_group": "I4/mmm", "property": "relaxed structure and ground state", "method": {"name": "PBE+D3", "program": "dft", "in_general": "The crystal is relaxed with density functional theory in a plane-wave PAW code, using PBE+D3, with spin. That is PBE, a GGA functional, with the D3(BJ) correction for dispersion forces. DFT starts from a learned potential's guess (PET-MAD or PET-OMat) where that lies near the starting structure, and from the starting structure too where the guess goes far. A few collinear magnetic orders are tried wherever a moment survives, and the relaxation keeps the starting symmetry unless such an order lowers it. All this is at 0 K, for perfectly ordered crystals, without zero-point energy, spin–orbit coupling or a Hubbard U."}, "structure": {"cell": {"a": 4.093, "c": 7.314}, "sites": [["Rh", "4d", 0, 0.5, 0.25], ["Ti", "2a", 0, 0, 0], ["Sn", "2b", 0, 0, 0.5]], "relaxed_in": "PBE+D3", "starting_structure": "a calculated one from the Open Quantum Materials Database", "before_relaxation": {"space_group": "I4/mmm", "cell": {"a": 4.146, "c": 7.364}, "sites": [["Rh", "4d", 0, 0.5, 0.25], ["Ti", "2a", 0, 0, 0], ["Sn", "2b", 0, 0, 0.5]]}}, "values": {"volume_Å3_per_atom": 15.32, "density_g_per_cm3": 10.09, "formation_energy_eV_per_atom": -0.774, "band_gap_eV": 0.0, "magnetic_order": "none"}, "notes_on_the_results": {"notes": ["Relaxed Rh₂TiSn: space group I4/mmm, 4 atoms in the primitive cell, 15.32 Å³ per atom, 10.09 g/cm³", "Neighbours: Rh has 4 Ti at 2.74 Å, 4 Sn at 2.74 Å and 4 Rh at 2.89 Å [cuboctahedron]. Ti has 8 Rh at 2.74 Å and 4 Sn at 2.89 Å [cuboctahedron]. Sn has 8 Rh at 2.74 Å and 4 Ti at 2.89 Å [cuboctahedron].", "Formation energy: −0.774 eV per atom, from fcc Rh (space group Fm-3m), ω-Ti (space group P6/mmm; PBE+D3 puts this form 15 meV per atom lower than hcp Ti) and white Sn (space group I4_1/amd; PBE+D3 puts this form 49 meV per atom lower than grey Sn).", "Magnetism: no moments. No lower state came from starting with parallel or opposed spins.", "Band gap (PBE+D3): none, so it is a metal. The density of states at the Fermi level, averaged over about 0.1 eV, is 0.49 per eV per atom."]}, "run_times": {"this_calculation": ["The learned potential PET-MAD, first guess at the structure, which DFT may not use (4 atoms): 10 s on 4 vCPUs (Intel Xeon).", "PBE+D3 single point, 8 runs: from 4 s (4 atoms, 144 k-points, spin-polarised) to 14 s (8 atoms, 300 k-points, spin-polarised, light settings) on 4 vCPUs (Intel Xeon), summing to 61 s.", "PBE+D3 relaxation, 2 runs (4 atoms): 8 s (600 k-points, 6 steps) and 19 s (3,456 k-points, 4 steps) on 4 vCPUs (Intel Xeon).", "PBE+D3 single point with band energies (4 atoms, 800 k-points, bands at 301 k-points): 9 s on 4 vCPUs (Intel Xeon).", "s-dftd3, D3 dispersion energies at several volumes (4 atoms): 1 s on 4 vCPUs (AMD EPYC).", "Together these used 7.2 vCPU-minutes."]}}